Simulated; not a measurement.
{"formula": "MnPd5Zn6", "space_group": "Immm", "property": "plasma frequency and Fermi velocity", "method": {"name": "r²SCAN", "program": "The DFT code and BoltzTraP2 26.3.1", "known_error": "In our tests on 28 metals, its plasma frequencies missed the measured ones by 13% in the median and were mostly too high, most of all in the magnets Fe and FeSn, at 1.7 and 2.6 times the measured."}, "notes": ["BoltzTraP2 interpolated the bands from 1513 irreducible k-points. The sums over the Fermi surface are at 300 K, without spin–orbit coupling. The plasma frequency is Drude's, unscreened. All electrons are taken to have one mean free path λ, which isn't calculated. Correlations that make electrons heavier are left out.", "These are the figures of the magnetic order that is given, and can change much with that order.", "The remaining notes are on the crystal's structure and ground state.", "r²SCAN can give a metal moments that are too large, or that the real one lacks, and can choose the wrong order."], "caution": "The crystal's structure or ground state is in some doubt; see the notes after the results.", "structure": {"cell": {"a": 4.027, "b": 6.918, "c": 12.098}, "sites": [["Mn", "2a", 0, 0, 0], ["Pd", "2d", 0.5, 0, 0.5], ["Pd", "4i", 0, 0, 0.3282], ["Pd", "4j", 0.5, 0, 0.155], ["Zn", "4h", 0, 0.2359, 0.5], ["Zn", "8l", 0, 0.2576, 0.17]], "relaxed_in": "r²SCAN", "starting_structure": "a calculated one from the Alexandria database"}, "values": {"plasma_frequency_eV": 5.71, "rms_fermi_velocity_1e5_m_per_s": 8.23, "resistivity_times_mean_free_path_1e-16_ohm_m2": 13.7, "lowest_plasma_frequency_eV": 4.53, "highest_plasma_frequency_eV": 6.96, "resistivity_times_mean_free_path_along_best_axis_1e-16_ohm_m2": 10.1, "resistivity_times_mean_free_path_along_worst_axis_1e-16_ohm_m2": 20.8, "spin_polarisation_of_current_percent": 43}, "ground_state": {"method": "r²SCAN", "program": "dft", "energy_above_hull_meV_per_atom": 7, "magnetic_order": "ferromagnetic", "kind_of_order_is_decided_in_this_method": false}, "notes_on_the_results": {"notes": ["The plasma frequency is 6.96 eV along b, 5.35 along a and 4.53 along c, with a root mean square of 5.71.", "The resistivity times λ is 10.1 × 10⁻¹⁶ Ω m² along b, 14.0 along a and 20.8 along c, with a harmonic mean of 13.7.", "The mean plasma frequency is 4.83 eV for the majority spin and 3.04 eV for the minority spin, which add in squares. In these sums the two spins have 0.11 and 0.15 states per eV and atom, with root-mean-square velocities of 10.6 and 5.80 × 10⁵ m/s. With one relaxation time, the current's spin polarisation is 43%, in favour of the majority spin.", "The remaining notes are on the crystal's structure and ground state.", "The magnetic order is undecided, since the lowest states are too close to rank with confidence."]}, "run_times": {"this_property": ["r²SCAN single point with band energies, 10 runs (12 atoms, 480 k-points, spin-polarised): from 25 s (bands at 93 k-points) to 54 s (bands at 320 k-points) on 16 vCPUs (AMD EPYC), summing to 6.6 min.", "BoltzTraP2, band interpolation and Boltzmann transport, 4 runs (12 atoms, 13 bands): from 20 s (93 irreducible k-points) to 39 s (1,513 irreducible k-points) on 4 vCPUs (AMD EPYC), summing to 1.7 min.", "Together these used 1.9 vCPU-hours."]}}